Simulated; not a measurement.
{"formula": "Mn6O11F", "space_group": "Cm", "property": "Bader charges", "method": {"name": "r²SCAN+U (U = 1.7 eV on Mn), with Bader's analysis of the density", "program": "our DFT code", "known_error": "In our tests on over 100 crystals, our DFT code's and VASP's mean charges of an element differed by 0.01 e in the median, and by about 0.3 e at most, in perchlorates, where our DFT code's match a calculation with all the electrons."}, "notes": ["Sites are numbered by element in the order of the structure's list, and are given only where an element's atoms differ by 0.05 e or more.", "A Bader charge is not an oxidation state: in a salt it's usually smaller, and in an alloy it also counts how the atoms share the space.", "Our own script averages the atoms' charges, and gives any maximum of the density on a bond between two like atoms of a non-metal or metalloid to those atoms.", "The remaining notes are on the crystal's structure and ground state.", "In our tests on oxides, the gap in r²SCAN with a U missed measured ones by 0.5 eV on average, and was about as often too wide as too narrow.", "r²SCAN+U can choose the wrong magnetic order, or give one to a crystal that really has none."], "caution": "The crystal's structure or ground state is in some doubt; see the notes after the results.", "values": {"mean_charges_e": {"Mn": 2.04, "O": -1.05, "F": -0.72}, "charges_of_unlike_sites_e": {"Mn1": 2.03, "Mn2": 1.95, "Mn3": 2.06, "Mn4": 2.05, "Mn5": 2.07, "Mn6": 2.06, "O1": -1.0, "O2": -1.03, "O3": -1.03, "O4": -1.05, "O5": -1.04, "O6": -1.05, "O7": -1.06, "O8": -1.06}, "mean_basin_volumes_Å3": {"Mn": 6.8, "O": 11.0, "F": 10.3}}, "structure": {"cell": {"a": 8.601, "b": 6.198, "c": 6.994, "beta": 113.18}, "sites": [["Mn", "2a", 0, 0, 0], ["Mn", "2a", 0.0037, 0, 0.4826], ["Mn", "2a", 0.3293, 0, 0.8286], ["Mn", "2a", 0.3345, 0, 0.3191], ["Mn", "2a", 0.6525, 0, 0.6627], ["Mn", "2a", 0.6666, 0, 0.1607], ["O", "2a", 0.1064, 0, 0.2809], ["O", "2a", 0.23, 0, 0.0267], ["O", "2a", 0.4297, 0, 0.6209], ["O", "2a", 0.5665, 0, 0.3666], ["O", "2a", 0.7645, 0, 0.9571], ["O", "4b", -0.0026, 0.3052, 0.9918], ["O", "4b", 0.1652, 0.1963, 0.6635], ["O", "4b", 0.3307, 0.3049, 0.3221], ["F", "2a", 0.8866, 0, 0.6941]], "relaxed_in": "r²SCAN+U (U = 1.7 eV on Mn)", "starting_structure": "a calculated one from the Materials Project"}, "ground_state": {"method": "r²SCAN+U", "program": "our DFT code", "energy_above_hull_meV_per_atom": 30, "magnetic_order": "ferrimagnetic", "kind_of_order_is_decided_in_this_method": false}, "notes_on_the_results": {"notes": ["The remaining notes are on the crystal's structure and ground state.", "Another structure of this formula, one from the Materials Project in space group Amm2, lies 5 meV per atom below the crystal.", "The magnetic order is undecided, since the runs disagree on how the lowest states rank.", "Against the structure on which the magnetic orders were first compared, the lowest one's relaxation shifts atoms by up to 0.08 Å."]}, "run_times": {"this_property": ["Our DFT code, r²SCAN+U single point with Bader charges (18 atoms, 288 k-points, spin-polarised): 81 s on 16 vCPUs (Intel Xeon)."]}}